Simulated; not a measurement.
{"formula": "Sr3CaSn4O12", "space_group": "Pm", "property": "second-order optical susceptibility", "method": {"name": "r²SCAN perturbation theory to third order, for the electrons at low frequency with the ions held", "program": "The DFT code, with our own scripts for the figures over directions", "known_error": "In our tests on 17 crystals with gaps over 1.5 eV in r²SCAN, a main entry was typically 15% from the one measured with infrared light and at worst 3 times it, in NaNO₂, and small entries were far rougher."}, "notes": ["The response has local fields but no excitons, and keeps r²SCAN's own gap, which is about 2.8 eV on its k-mesh, though a mesh can miss the band edges.", "d is half of χ⁽²⁾, in Voigt's notation with x, y and z along a, b and c. Symmetry, and Kleinman's at low frequency, gives the entries that aren't listed, and all change sign in the inverted crystal.", "A powder's d is Kurtz and Perry's root mean square over orientations, which ignores phase matching. The largest d is a size, without its sign.", "Miller's ratio is the powder's d over the cube of the mean linear susceptibility.", "Where a cation has a lone pair, as Pb, Bi and Sn can, r²SCAN can greatly overstate the polar distortion, as it did in PbTiO₃ and Sn₂P₂S₆.", "The values leave out spin–orbit coupling.", "The remaining notes are on the crystal's structure and ground state.", "The gap in r²SCAN is typically 20 to 30% too narrow, by our tests."], "structure": {"cell": {"a": 5.672, "b": 8.047, "c": 5.721, "beta": 89.93}, "sites": [["Sr", "1a", 0, 0, 0], ["Sr", "1a", 0.4836, 0, 0.4932], ["Sr", "1b", 0.4975, 0.5, 0.5594], ["Ca", "1b", 0.9841, 0.5, 0.0738], ["Sn", "2c", 0.4922, 0.2523, 0.0279], ["Sn", "2c", 0.993, 0.2517, 0.5307], ["O", "1a", 0.5627, 0, 0.0372], ["O", "1a", 0.9206, 0, 0.5507], ["O", "1b", 0.0632, 0.5, 0.4916], ["O", "1b", 0.4007, 0.5, 0.0158], ["O", "2c", 0.2069, 0.2113, 0.244], ["O", "2c", 0.2836, 0.2151, 0.7393], ["O", "2c", 0.708, 0.288, 0.3127], ["O", "2c", 0.787, 0.299, 0.8224]], "relaxed_in": "r²SCAN", "starting_structure": "a calculated one from the Materials Project"}, "values": {"powder_d_pm_per_V": 0.36, "largest_d_with_pump_and_harmonic_polarised_alike_pm_per_V": 0.51, "light_polarised_for_that_d": "at θ = 51° from z and φ = 71° from x", "d_pm_per_V": {"d11": 0.38, "d32": -0.37, "d31": -0.21, "d33": -0.2, "d12": -0.09, "d13": -0.09}, "refractive_indices_for_light_polarised": {"along b": 1.991, "at θ = 12° from z and φ = 180° from x": 1.994, "at θ = 78° from z and φ = 0° from x": 1.999}, "miller_ratio_pm_per_V": 0.014}, "ground_state": {"method": "r²SCAN", "program": "dft", "energy_above_hull_meV_per_atom": 8, "magnetic_order": "none"}, "run_times": {"this_property": ["r²SCAN DFPT Raman tensors and χ⁽²⁾ with their ground state (20 atoms, 48 k-points, 100-point k-mesh for the density and further k-points of its own for the field's response): 7.7 min on 16 vCPUs (Intel Xeon)."]}}